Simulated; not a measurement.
{"formula": "PdSeS", "space_group": "P2_12_12_1", "property": "refractive index and optical absorption", "method": {"name": "r²SCAN+rVV10 by independent particles, moved to HSE06's gap, without excitons, local fields, phonons or spin–orbit coupling", "program": "dft", "known_error": "In our tests on 54 crystals with direct gaps over 1.2 eV, it missed the refractive index measured below the gap by 3% on average, while Abbe numbers were about a quarter too high, and absorption near the edge was often only half the measured."}, "notes": ["Local fields would lower the index and the absorption most for light polarised perpendicular to its layers. In our tests on four layered semiconductors, that index less the one within the layers was 0.2 to 0.6 too high, so a large birefringence may be half the real one, and a small one many times too small or of the wrong sign.", "The onsets share the error of HSE06's gap. In our tests on nine compounds of Pd, Pt or Ir without moments, none an oxide, fluoride or chloride, HSE06 missed the measured gap by 0.3 eV on average, either way.", "Coordinates of k are in the reciprocal axes of the conventional cell."], "caution": "The crystal's structure or ground state is in some doubt; see the notes after the results.", "structure": {"cell": {"a": 5.621, "b": 5.73, "c": 7.647}, "sites": [["Pd", "4a", 0.0207, 0.0075, 0.4997], ["Se", "4a", 0.1239, 0.6139, 0.4061], ["S", "4a", 0.0933, 0.8838, 0.9177]], "relaxed_in": "r²SCAN+rVV10", "starting_structure": "a calculated one from the Materials Project"}, "values": {"refractive_index_at_long_wavelengths": 3.42, "electronic_permittivity": 11.7, "refractive_index_at_589_nm": 4.53, "refractive_index_at_589_nm_by_polarisation": {"along a": 5.12, "along b": 4.79, "along c": 3.5}, "birefringence_at_long_wavelengths": 0.903, "birefringence_at_589_nm": 1.621, "abbe_number": null, "onset_of_direct_absorption_at_1_per_μm_eV": 1.65, "onset_above_band_gap_eV": 0.84, "onset_of_direct_absorption_at_10_per_μm_eV": 1.93, "direct_absorption_at_589_nm_per_μm": 15, "efficiency_of_an_ideal_solar_cell_0.5_μm_thick_by_direct_absorption_percent": 11.2}, "ground_state": {"method": "r²SCAN+rVV10", "program": "dft", "energy_above_hull_meV_per_atom": 14, "magnetic_order": "none"}, "notes_on_the_results": {"notes": ["Every transition is moved up by 0.67 eV, which makes the least direct gap 1.54 eV, as in HSE06. The band gap in HSE06 is 0.81 eV, and without phonons nothing is absorbed between the two.", "The transition across r²SCAN+rVV10's least direct gap, at a point near k = (0.25, 0, 0), is forbidden or nearly so: its Kane energy 2|p|²/m is under 0.01 eV. The first transition at that point whose mean Kane energy is 1 eV or more lies 2.76 eV higher.", "The polarisations' onsets lie close together: their spread, from where one reaches 1 per μm to where all do, is 0.07 eV.", "Up to 9 eV, the mean ε₂, smoothed, has peaks of 18 at 2.5 eV, 6.7 at 5.4 eV and 6.2 at 8.4 eV.", "Light of 589 nm lies above the direct gap, so the index there is the real part of a complex one, which we haven't tested and which can change fast with the wavelength. The mean index doesn't rise from 656 nm to 486, where it is 4.43 and 4.14, so it has no Abbe number.", "Sunlight (AM1.5G) offers 53.9 mA/cm² above the band gap of 0.81 eV, of which a film 500 nm thick on a mirror, with no reflection at its front, absorbs 24.2 by direct transitions. With only the radiative loss of a perfect absorber with that gap, a film's efficiency would be 11.2%. With so indirect a gap a real film also absorbs with a phonon's help, as silicon does, and could be far more efficient.", "The remaining notes are on the crystal's structure and ground state.", "In r²SCAN+rVV10, a gap as narrow as this crystal's is often half the real one, or less."]}, "run_times": {"this_property": ["HSE06 single point with band energies (12 atoms, 64 k-points, bands at 4 k-points): 52 s on 16 vCPUs (AMD EPYC).", "HSE06 single point (12 atoms, 64 k-points): 88 s on 16 vCPUs (AMD EPYC).", "r²SCAN+rVV10 single point with independent-particle optics, 2 runs (12 atoms, 144 k-points): 70 s (1 k-point for the optics, 38 empty bands) and 17 min (68 empty bands) on 4 vCPUs (AMD EPYC).", "Together these used 1.8 vCPU-hours."]}}